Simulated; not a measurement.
{"property": "adsorption energy", "adsorbate": "iPrOH", "adsorbate_name": "isopropanol", "adsorbate_formula": "C3H8O", "surface": "bare W(110)", "series": ["Adsorption of water and the alcohols, ROH, on bare W(110), changing the group R", "Adsorption of iPrOH on the close-packed faces of bare metals, changing the metal", "Adsorption of iPrOH on the metals, nitrides and oxides that meet in selective deposition, changing the surface"], "definition": "The energy of the slab with one adsorbate, less those of the relaxed clean slab and the free adsorbate, so that a negative one means binding. It has no zero-point, thermal or spin–orbit term.", "method": "Plane-wave PAW DFT, with a dipole correction and Gaussian smearing of 0.2 eV, extrapolated to none. r²SCAN+rVV10 relaxed the slabs at a cutoff of 570 eV with a Γ-centred 3×3 mesh. rev-vdW-DF2 and vdW-DF2 each relaxed the lowest structure and its references again, with no search of its own (so a looser form may be lower in it) and with the slab scaled to its own lattice, at 510 eV (570 for vdW-DF2). The free adsorbate is in a box, at Γ with 0.01 eV of smearing, relaxed from a conformer that the learned potential OrbMol chose. The DFT code's cutoffs are the middle of a smooth edge, and its single points have its search for lower electronic states. The slab's runs have no spin.", "slab": "The slab was cut from the bulk crystal, with 4 atomic layers. The lowest 2 are held at the bulk's places. Its cell has 64 W, and one adsorbate on one side, which is 0.88 per nm².", "search": "The learned potential PET-MAD with D3 and another learned potential proposed poses from 240 starts and 64 further moves. DFT took a few steps in 10 trials, and went on to relax 4. The search was for the whole molecule, and didn't look for its reactions, whose products may lie much lower. Starts were put in contact, so a barrier may lie between the gas and a structure here.", "known_errors": "Against 16 measured energies of NH₃ and small organic molecules on Cu, Ag, Au and Pt, r²SCAN+rVV10 failed our check. It missed them by 0.22 eV on average (31% of their mean), always binding too strongly, and changes between like cases by 0.22 eV (42%). The other methods' errors in the energies were 11% in rev-vdW-DF2, 34% in vdW-DF2 and 55% in RPBE (4 cases). Against the RPA on its own structures, on Cu, Ru, Mo and TiN, r²SCAN+rVV10 bound molecules more strongly by 0.42 eV on average (44%, in 38 cases), and atoms and radicals by 0.45 eV (12%, in 17). rev-vdW-DF2 did so by 21% and 13%. In 70 random cases, two searches that were at least as thorough as this one differed by over 0.05 eV in five (by up to 1.2 eV, or about 50%), and in a sixth only one of them found a minimum with the molecule whole. So a lower structure is missed in a few per cent or more. In 25 cases, 1.3 to 2 times the area moved the energy by 0.02 eV on average (1%), and 0.19 at most. On ten metallic faces two more held layers moved CO's and O's energies by 0.06 eV on average (2%), and by 0.13 at most.", "adsorption_energy_eV": {"r²SCAN+rVV10": -1.22, "rev-vdW-DF2": -1.04, "vdW-DF2": -0.81}, "agreement": "The 3 functionals agree on the sign. They span 0.41 eV, or 34% of r²SCAN+rVV10's value.", "log10_of_the_desorption_rate_per_s": {"about": "Only an estimate, which takes the binding energy for the barrier. Its prefactor of 1e16 per second is assumed, and could be off by two or three powers of ten. Each 0.1 eV of error in the energy is about another, and r²SCAN+rVV10 mostly binds too strongly, so the true rate is probably higher, and may lie outside the range. A reaction may come first.", "150 °C": {"r²SCAN+rVV10": 1, "range_over_the_functionals": [1, 6]}, "300 °C": {"r²SCAN+rVV10": 5, "range_over_the_functionals": [5, 9]}}, "in_r²SCAN+rVV10": {"geometry": {"about": "A bond here is a distance within 0.4 Å of the sum of two covalent radii, or 0.3 Å with H.", "binding": "Its O is bonded to 1 W of the surface.", "bonds_to_the_surface": {"adsorbate O (which had bonds to 1 C and 1 H) to surface W": {"ang": [2.17], "bond_index_ICOBI": [0.34]}}, "height_of_its_lowest_O_over_the_outermost_W_ang": 2.29, "its_most_changed_bonds_free_and_adsorbed_ang": {"C–O": [[1.432, 1.47]], "C–C": [[1.519, 1.509], [1.513, 1.51]]}, "angles_free_and_adsorbed_deg": {"at its bonded O": [[108.0], [111.6]]}, "largest_move_in_the_slab_but_for_H_ang": {"W": 0.12}, "shortest_distance_to_its_periodic_images_ang": 7.52}, "parts_of_the_energy_eV": {"straining_the_slab": 0.11, "straining_the_adsorbate": 0.07, "joining_the_two_in_those_shapes": -1.4}, "rVV10's_term_within_the_whole_eV": -0.35, "bader_charges_e": {"net_on_the_adsorbate's_atoms": 0.0, "at_its_closest_bonds_before_and_after": {"adsorbate O (which had bonds to 1 C and 1 H)": [-1.11, -1.18], "surface W": [-0.06, 0.24]}}, "dipole_of_the_free_adsorbate_debye": 1.6, "work_function_clean_and_covered_eV": [4.99, 3.89], "d_band_centre_of_the_clean_site_from_the_fermi_level_eV": {"W": 0.0}, "structure": {"about": "In Å, from the slab's nearest atom, with z along the outward normal.", "cell_ang": [[10.951, 0.0, 0.0], [-3.65, 10.325, 0.0], [0.0, 0.0, 28.0]], "adsorbate": ["C -1.33 0.12 4.18", "C -0.55 -0.77 3.23", "C 0.56 -1.56 3.87", "O 0.02 0.08 2.17", "H -0.66 0.83 4.69", "H -2.09 0.68 3.64", "H -1.81 -0.49 4.94", "H -1.22 -1.42 2.68", "H 1.09 -2.16 3.12", "H 1.29 -0.91 4.36", "H 0.15 -2.24 4.62", "H 0.63 0.74 2.53"], "nearest_atoms_of_the_slab": ["W 0.00 0.00 0.00", "W -1.83 -2.59 -0.13", "W 0.91 -2.59 -0.14", "W 1.84 2.60 -0.13", "W 2.76 0.02 -0.14", "W -2.75 -0.01 -0.14", "W -0.90 2.61 -0.14", "W 3.65 -2.57 -0.12", "W 1.83 -5.16 -0.12", "W -3.64 2.58 -0.12"]}}, "as_the_other_functionals_relaxed_it": {"rev-vdW-DF2": {"lattice_longer_by_percent": 0.3, "bond_from_its_O_to_W_ang": 2.19}, "vdW-DF2": {"lattice_longer_by_percent": 2.7, "bond_from_its_O_to_W_ang": 2.28}}, "orbital_levels_from_the_vacuum_eV": {"about": "An empty level within 1.2 eV of the vacuum is left out.", "r²SCAN+rVV10": {"free_adsorbate": {"highest_filled": -6.49}}}, "runs_below": "They are those on the slab with its adsorbate, and any that ran out of memory. The references' had like inputs, and are left out with their warnings. The first steps were stopped after six on purpose, which the DFT code can call a failure.", "run_times": ["relaxations with a learned potential, and not DFT, 2 runs (76 atoms): 2 to 37 s each on one shared H100.", "anneals by molecular dynamics, and relaxations with a learned potential, and not DFT (76 atoms): 41 s on one shared H100.", "search for poses with the learned potential PET-MAD-S 1.6.0 and D3 (76 atoms): 927 s on 16 vCPUs (AMD EPYC).", "r²SCAN+rVV10 first steps from several poses in the DFT code, 3 runs (76 atoms): 1,352 to 2,170 s each on 8 vCPUs (AMD EPYC, Intel Xeon).", "r²SCAN+rVV10 relaxation, 4 runs (76 atoms): 138 to 1,199 s each on 8 vCPUs (AMD EPYC).", "run in the DFT code that needed more memory, 2 runs: 329 to 373 s each on 8 vCPUs (AMD EPYC).", "r²SCAN+rVV10 single point (76 atoms): 358 s on 16 vCPUs (AMD EPYC).", "r²SCAN+rVV10 single point (76 atoms): 293 s on 8 vCPUs (AMD EPYC).", "rev-vdW-DF2 relaxation (76 atoms): 789 s on 8 vCPUs (AMD EPYC).", "rev-vdW-DF2 single point (76 atoms): 89 s on 8 vCPUs (AMD EPYC).", "vdW-DF2 relaxation (76 atoms): 959 s on 8 vCPUs (AMD EPYC).", "vdW-DF2 single point (76 atoms): 56 s on 16 vCPUs (AMD EPYC)."]}